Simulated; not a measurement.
{"formula": "ScZr6In", "space_group": "P4/mmm", "property": "surface energy and work function", "of": {"face": "(1 0 1)", "terminations": ["ScZr, with 2 Zr at 1.01 Å beneath it as cut", "2 Zr, with ZrIn at 1.01 Å beneath it as cut"]}, "method": {"name": "r²SCAN on a slab", "program": "dft", "known_error": "In our r²SCAN tests, work functions were 0.2 eV too low on average and up to 0.7 (37 faces of 16 crystals), and five elements' mean surface energies within 21% of measurement; compounds' are untested."}, "notes": ["The surface stress is rough: in our test on one face of a metal, it went from 0.8 to 1.9 N/m with the mesh and the thickness.", "The cut breaks 21.9 Zr–Zr (3.18 to 3.21 Å), 13.2 Sc–Zr (3.18 to 3.21 Å) and 8.8 Zr–In (3.18 Å) bonds per nm², for the two new faces together.", "The slab's two sides differ, so its energy and stress are their means, and any pair of numbers is in the order of the terminations.", "The slab is bare and stoichiometric. A learned potential (PET-OMat) chose its cut and starting positions, from which r²SCAN relaxed it, with its middle held. A reconstruction may have been missed, and no other thickness was tried."], "structure": {"cell": {"a": 4.496, "c": 9.094}, "sites": [["Sc", "1a", 0, 0, 0], ["Zr", "1c", 0.5, 0.5, 0], ["Zr", "1d", 0.5, 0.5, 0.5], ["Zr", "4i", 0, 0.5, 0.2519], ["In", "1b", 0, 0, 0.5]], "relaxed_in": "r²SCAN", "starting_structure": "a calculated one from the Alexandria database", "slab": {"atoms": 24, "thickness_A": 12.1, "surface_cell": {"a": 4.5, "b": 10.14, "gamma": 90.0}}}, "values": {"mean_surface_energy_J_per_m2": 1.81, "work_function_eV": [3.2, 3.29], "mean_tensile_surface_stress_averaged_over_directions_N_per_m": 1.7, "outer_atoms_move_out_from_slab_middle_A": [{"Zr": -0.2, "Sc": -0.07}, {"Zr": -0.21}]}, "ground_state": {"method": "r²SCAN", "program": "dft", "energy_above_hull_meV_per_atom": 56, "magnetic_order": "none"}, "notes_on_the_results": {"notes": ["Another cut of this face gives 1.76 J/m², as the mean of its two sides.", "Another cut of this face gives 1.79 J/m², as the mean of its two sides.", "Another cut of this face gives 1.79 J/m²."]}, "run_times": {"this_property": ["The learned potential PET-OMat, first guess at the structure, which DFT may not use (8 atoms): 12 s on 4 vCPUs (AMD EPYC).", "The learned potential PET-OMat, screening and relaxations of candidate slabs, 3 runs (at most 112 atoms): from 24 s (1 face) to 2.7 min (13 faces) on 16 vCPUs (AMD EPYC), summing to 3.8 min.", "r²SCAN relaxation in a fixed cell, 6 runs (cell with vacuum): from 33 s (24 atoms, 36 k-points, 5 steps) to 2.0 min (24 atoms, 36 k-points, 6 steps) on 16 vCPUs, summing to 8.6 min.", "r²SCAN single point, 8 runs: from 10 s (8 atoms, 1,352 k-points) to 1.8 min (24 atoms, 78 k-points, cell with vacuum) on 16 vCPUs, summing to 8.4 min.", "r²SCAN single point, 2 runs (8 atoms): 52 s (1,170 k-points) and 85 s (1,326 k-points) on 4 vCPUs (Intel Xeon).", "Together these used 5.7 vCPU-hours.", "These runs were for 6 cuts of its faces together."]}}